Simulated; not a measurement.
{"fragment": "MeCp", "formula": "C6H7", "abbreviations": {"MeCp": "methylcyclopentadienyl, C6H7"}, "face": "HfN(100)", "about": "Part of a network of reactions for the thermal atomic layer deposition of HfN on itself. The slab was cut from the crystal at rev-vdW-DF2's lattice (a = 4.529 Å), and is 6.9 Å thick, with its lowest 50% of atoms held and Hf and N outermost. In rev-vdW-DF2 it had the lowest surface energy of 6 endings with the film's own formula, of 6 low-index faces that aren't polar, each in its smallest cell. In rev-vdW-DF2's tests of this slab with Cl, CO and an adatom, a finer k-mesh than the energies' moved an energy of adsorption by up to 0.02 eV (1.1%), a wider cell (where the site was the same) by 0.01 eV (0.6%), and more held layers by 0.07 eV (3.0%), where the percentages are of those energies' mean size. Its low work function can bring the program's warning of density in the vacuum, but 7.5 Å more vacuum moved the energies of NH₃, NH₂ and Br by at most 0.001 eV (0.1% of their binding). Vibrations are taken on a rigid slab, so by the reduced mass the stretch of a bond to one of its N, other than H's, can be a quarter or more too low.", "method": "Plane-wave PAW DFT. rev-vdW-DF2 made the structures and vibrations, from starts that learned potentials proposed, and r²SCAN+rVV10, optB88-vdW and RPBE are single points on those structures. optB88-vdW is close kin to rev-vdW-DF2, so their agreement shows little, and RPBE has no dispersion, so it binds large fragments too weakly. A star marks what is adsorbed. Each fragment is alone in its cell on a clean face, where a film that grows is crowded and rough. Energies are electronic, with no zero-point energy unless they say so. The slab is Hf40N40, with its lowest 40 atoms held, in a cell of 1.03 nm² by 25 Å, with a dipole correction. Its k-mesh is 2×2 shifted for structures and 3×3 for energies, which are extrapolated from a Gaussian smearing of 0.2 eV. Each energy had a search for lower electronic states. rev-vdW-DF2's also tested for a magnet, and the other methods have spin only where it found one. Free molecules and solids were relaxed in rev-vdW-DF2 too, in cells and meshes of their own, and each method has one cutoff for them and the slab. Atoms count as bonded within 1.22 times the sum of their covalent radii plus 0.1 Å, and hollows of different stacking aren't told apart. Wavenumbers are with the slab held still, so by the reduced mass the stretch of a bond to one of its atoms is too low, by up to about half where that atom is much the lighter.", "search": "The learned potential PET-MAD relaxed 112 starts, which were made by docking it at random sites. It then tried 96 changes to the lowest. Another learned potential relaxed 144 more starts. DFT relaxed 5 of the proposed structures.", "known_errors": ["Against 9 binding energies of H, O and small molecules on Ru, Rh and Ir, derived from measurements, the mean absolute error was 0.33 eV (29% of the mean size) in rev-vdW-DF2, 0.49 (43%) in r²SCAN+rVV10, 0.33 (29%) in optB88-vdW and 0.29 (25%) in RPBE. In rev-vdW-DF2, all of them were too strong. RPBE's error is mostly that of NH₃ and two alkanes, which it binds too weakly or not at all. In rev-vdW-DF2, 7 differences between them of over 0.2 eV (0.61 on average) were 25% off, and 100% had the right sign. So rev-vdW-DF2 missed our pass mark (0.2 eV and 25%, with differences under 50% off and 85% right in sign). Trends between faces are barely tested. No measured case had a halogen, a precursor or a large ligand, or was on Mo or a compound.", "A random 75 early fragments were searched again, about three times as hard and from another seed. In rev-vdW-DF2 that found a state over 0.1 eV lower (3% of a mean formation energy) in 6 of them, by at most 0.8 eV. The larger ones among them had had about 50 to 65 starts on PET-MAD, where later ones have 112."], "formation_energy_eV": {"reaction": "6 CH4(g) → (MeCp)* + 8.5 H2(g)", "rev-vdW-DF2": 4.55, "r²SCAN+rVV10": 5.04, "optB88-vdW": 4.37, "RPBE": 6.42, "range": "2.05 eV, 40% of their mean size (0.67 eV without RPBE)", "signs": "agree"}, "in_rev-vdW-DF2": {"bonded": "C to 1 Hf (×2)", "bonds_to_the_slab_Å": {"C10–Hf(s)": [2.77], "C12–Hf(s)": [2.77]}, "own_bonds_Å": {"C1–C5": 1.5, "C5–C6": 1.42, "C6–C8": 1.42, "C8–C10": 1.42, "C5–C12": 1.43, "C10–C12": 1.43}, "bader_charge_e": -0.69, "bader_charges_e": {"C1": 0.03, "C5": -0.09, "C6": -0.14, "C8": -0.15, "C10": -0.17, "C12": -0.19}, "work_function_eV": {"clean": 2.87, "with_it": 2.97}, "d_band_centre_of_the_bonded_atoms_when_clean_eV": 1.44, "largest_move_of_a_slab_atom_Å": 0.21, "wavenumbers_cm-1": "43 56 59 133 162 187 223 288 325 587 602 625 675 689 748 789 839 906 955 998 1002 1024 1033 1199 1212 1327 1357 1358 1371 1423 1439 1455 2913 2960 2980 3031 3059 3065 3095", "poses_and_their_eV_above_it_on_the_structures_mesh": [["C to 1 Hf (×2)", 0.0], ["C to 1 Hf (×3)", 0.0], ["C to 1 Hf (×5)", 0.25]], "structure_Å": "C1 0.00 0.00 3.10; H2 0.04 0.09 4.20; H3 0.48 0.89 2.67; H4 0.62 -0.87 2.83; C5 -1.43 -0.14 2.65; C6 -2.16 -1.36 2.61; H7 -1.73 -2.35 2.78; C8 -3.54 -1.06 2.51; H9 -4.37 -1.77 2.63; C10 -3.68 0.35 2.46; H11 -4.61 0.91 2.60; C12 -2.37 0.92 2.52; H13 -2.15 1.97 2.75; Hf(s) -4.71 0.65 -0.09; Hf(s) -1.72 1.65 -0.07"}, "run_times": ["a search for a fragment's poses with the learned potential PET-MAD (93 atoms): 694 s on 16 vCPUs (AMD EPYC).", "relaxations with a learned potential, and not DFT (93 atoms): 16 s on one shared H100.", "rev-vdW-DF2 relaxation of a slab, 6 runs (80 to 93 atoms): 41 to 863 s each on 16 vCPUs (AMD EPYC, Intel Xeon).", "rev-vdW-DF2 single point on a slab, with a search for lower electronic states, 4 runs (80 to 93 atoms): 50 to 1,709 s each on 16 vCPUs (AMD EPYC, Intel Xeon).", "r²SCAN+rVV10 single point on a slab, with a search for lower electronic states, 2 runs (80 to 93 atoms): 185 to 681 s each on 16 vCPUs (AMD EPYC, Intel Xeon).", "optB88-vdW single point on a slab, with a search for lower electronic states, 2 runs (80 to 93 atoms): 68 to 73 s each on 16 vCPUs (AMD EPYC).", "RPBE single point on a slab, with a search for lower electronic states, 2 runs (80 to 93 atoms): 60 to 92 s each on 16 vCPUs (AMD EPYC).", "rev-vdW-DF2 force constants of an adsorbate by finite differences in the DFT code, 3 runs (93 atoms): 484 to 1,578 s each on 16 vCPUs (AMD EPYC, Intel Xeon)."]}